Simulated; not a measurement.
{"material": "CuPd(110) on CaF₂(110) (fluorite structure)", "family": "metal films on oxides and halides", "design": {"metal": "CuPd(110)", "substrate": "CaF2(110)"}, "interface": "CuPd(110) on CaF₂(110) (fluorite structure)", "metal_structure": "caesium chloride", "model": "A clean film on a clean face, at 0 K. It is strained to a common cell with at least six of its atoms to a layer, and never to a smaller one or a multiple of that, even where the two lattices match, so it usually meets the face at many different sites. The work of adhesion is the work to part them, or twice the metal's surface energy if that is less. The contact angle follows from it by the Young–Dupré equation.", "method": "r²SCAN+rVV10 with PAW at 450 eV, in the DFT code. The learned potential PET-MAD searched for the face's reconstruction and the film's placing, and DFT relaxed the lowest that it found, with the ceramic's lower half held and the film's outer layers rigid. There is no dipole correction. Each material's crystal and surface energy, and an insulator's band edges, were calculated once beforehand, and aren't among this design's timed runs.", "check_against_measurements": {"summary": "The work of adhesion was compared with published wetting, mostly read at second hand (Harding 1970, Ogino 1973, Li 1992, Gladkikh 2015, and others). Nearly all is of liquid drops, whose works were divided by 0.78, the median ratio of the liquids' measured tensions to the calculated surface energies. On 46 pairs, changes were 0.73 J/m² off, against 0.84 for predicting none, but changes of substrate alone were no better than predicting none, and Fe, Co and Ni on silica came out about 1 J/m² too low. So the least change is supported only for a change of metal. A single contact angle, fitted to all pairs, does better, at 0.60. Pairs that reacted in the laboratory were left out, though some are allowed here, such as Ti on MgO. The angle was not scored, and the height and the barrier are unchecked. Three pairs that were found later, on Y₂O₃ and BaTiO₃, were missed by 0.4 to 0.6 J/m², and leave those figures nearly as they are. Only 16 of the listed crystals were compared, so the rest are unchecked, as are films of Sb, Bi and compounds.", "properties": {"work of adhesion": {"bar": "missed, with an error in a change of 0.73 J/m² where at most 0.45 was allowed, and 73% of signs right where 80% were needed", "least_change_taken_as_resolved": "0.8 J/m²"}}, "failed": {"a work of adhesion's change between two substrates": "an error in a change of 0.68 J/m², against a bar of 0.45 and 0.60 for predicting no change"}}, "warnings": ["The film is perfectly ordered, and none of its elements is let gather at a face. Its contact angle is only formal."], "work_of_adhesion_J_per_m2": 0.61, "work_to_part_J_per_m2": 0.61, "work_to_part_before_sides_relax_J_per_m2": 0.69, "work_to_part_by_PET_MAD_J_per_m2": 0.39, "given_back_as_sides_relax_J_per_m2": {"film": 0.05, "ceramic": 0.03}, "contact_angle_degrees": 133, "metal_surface_energy_J_per_m2": 1.95, "ceramic_surface_energy_mean_of_both_faces_J_per_m2": 0.86, "first_layer_above_highest_ceramic_atom_angstrom": 2.4, "first_layer_to_nearest_ceramic_atom": {"Cu–F": {"least_angstrom": 2.2, "mean_angstrom": 2.92, "film_atoms": 10, "film_atoms_near_the_least": 2, "near_means_within_angstrom": 0.35}, "Cu–Ca": {"least_angstrom": 2.99, "mean_angstrom": 3.34, "film_atoms": 10, "film_atoms_near_the_least": 5, "near_means_within_angstrom": 0.35}, "Pd–F": {"least_angstrom": 2.46, "mean_angstrom": 2.9, "film_atoms": 10, "film_atoms_near_the_least": 4, "near_means_within_angstrom": 0.35}, "Pd–Ca": {"least_angstrom": 2.93, "mean_angstrom": 3.3, "film_atoms": 10, "film_atoms_near_the_least": 5, "near_means_within_angstrom": 0.35}}, "in_the_top_angstrom_of_a_cell_of_the_bare_face": "2 F and 1 Ca", "area_angstrom2": 124.5, "film_principal_strains": [0.0669, -0.0623], "angle_as_laid_between_film_shortest_in_plane_bond_and_face_shortest_repeat_degrees": 18.1, "k_mesh": [4, 2, 1], "electron_barrier_with_HSE06_edges_eV": 4.82, "ceramic_HSE06_gap_on_its_mesh_eV": 9.53, "barrier_range_over_the_middle_atoms_eV": 0.23, "barrier_definition": "The bulk's HSE06 conduction edge, lined up on the electrostatic potential at the slab's middle atoms, less the slab's r²SCAN+rVV10 Fermi level. The range is the span of those atoms' line-ups. That span is between single sites of a thin, relaxed slab, and isn't the mean's error. In 173 test designs the innermost atoms alone moved the mean by at most about 0.25 eV.", "bulk_HSE06_and_r2SCAN_edges_seconds_on_16_CPUs": 4, "crystals": ["CuPd is indexed in Pm-3m, with a = 2.966 Å, as DFT relaxed it. It started from the Crystallography Open Database's entry 9008813, which PET-MAD relaxed first."], "structure_relaxed_by_PET_MAD": {"cell_angstrom": [[-7.66, 0.0, 0.0], [-3.83, -16.248, 0.0], [0.0, 0.0, 27.541]], "elements": ["F", "F", "F", "F", "F", "F", "F", "F", "F", "F", "F", "F", "Ca", "Ca", "Ca", "Ca", "Ca", "Ca", "F", "F", "F", "F", "F", "F", "F", "F", "F", "F", "F", "F", "Ca", "Ca", "Ca", "Ca", "Ca", "Ca", "F", "F", "F", "F", "F", "F", "F", "F", "F", "F", "F", "F", "Ca", "Ca", "Ca", "Ca", "Ca", "Ca", "F", "F", "F", "F", "F", "F", "F", "F", "F", "F", "F", "F", "Ca", "Ca", "Ca", "Ca", "Ca", "Ca", "F", "F", "F", "F", "F", "F", "F", "F", "F", "F", "F", "F", "Ca", "Ca", "Ca", "Ca", "Ca", "Ca", "Pd", "Pd", "Pd", "Pd", "Pd", "Pd", "Pd", "Pd", "Pd", "Pd", "Cu", "Cu", "Cu", "Cu", "Cu", "Cu", "Cu", "Cu", "Cu", "Cu", "Pd", "Pd", "Pd", "Pd", "Pd", "Pd", "Pd", "Pd", "Pd", "Pd", "Cu", "Cu", "Cu", "Cu", "Cu", "Cu", "Cu", "Cu", "Cu", "Cu", "Pd", "Pd", "Pd", "Pd", "Pd", "Pd", "Pd", "Pd", "Pd", "Pd", "Cu", "Cu", "Cu", "Cu", "Cu", "Cu", "Cu", "Cu", "Cu", "Cu", "Pd", "Pd", "Pd", "Pd", "Pd", "Pd", "Pd", "Pd", "Pd", "Pd", "Cu", "Cu", "Cu", "Cu", "Cu", "Cu", "Cu", "Cu", "Cu", "Cu"], "positions_angstrom": [[-5.745, -6.705, 5.501], [-5.745, -1.289, 5.501], [-1.915, -6.705, 5.501], [-1.915, -1.289, 5.501], [-5.745, -12.121, 5.501], [-9.575, -12.121, 5.501], [-5.745, -9.538, 5.5], [-5.745, -4.122, 5.5], [-9.575, -9.538, 5.5], [-1.915, -4.122, 5.5], [-5.745, -14.954, 5.5], [-9.575, -14.954, 5.5], [-7.66, -10.83, 5.657], [-7.66, -5.414, 5.657], [-3.83, -10.83, 5.657], [-3.83, -5.414, 5.657], [-7.66, -16.246, 5.657], [-3.83, -16.246, 5.657], [-7.66, -9.47, 7.443], [-7.66, -4.054, 7.443], [-3.83, -9.47, 7.443], [-3.83, -4.054, 7.443], [-7.66, -14.886, 7.443], [-3.83, -14.886, 7.443], [-7.66, -6.774, 7.443], [-7.66, -1.358, 7.443], [-3.83, -6.774, 7.443], [-3.83, -1.358, 7.443], [-7.66, -12.19, 7.443], [-3.83, -12.19, 7.443], [-5.745, -8.123, 7.361], [-5.745, -2.706, 7.361], [-1.915, -8.123, 7.361], [-1.915, -2.706, 7.361], [-5.745, -13.539, 7.361], [-9.574, -13.539, 7.361], [-5.745, -6.77, 9.341], [-5.745, -1.354, 9.341], [-1.915, -6.77, 9.341], [-1.915, -1.354, 9.341], [-5.745, -12.186, 9.341], [-9.574, -12.186, 9.341], [-5.745, -9.478, 9.341], [-5.745, -4.062, 9.341], [-9.574, -9.478, 9.341], [-1.915, -4.062, 9.341], [-5.745, -14.894, 9.341], [-9.574, -14.894, 9.341], [-7.66, -10.832, 9.342], [-7.66, -5.416, 9.342], [-3.83, -10.832, 9.342], [-3.83, -5.416, 9.342], [-3.83, 0.0, 9.342], [0.0, 0.0, 9.342], [-7.648, -9.465, 11.281], [-7.635, -4.046, 11.266], [-3.845, -9.47, 11.267], [-3.847, -4.043, 11.258], [-7.669, -14.874, 11.258], [-3.824, -14.885, 11.26], [-7.673, -6.77, 11.265], [-7.619, -1.352, 11.295], [-3.818, -6.775, 11.26], [-3.862, -1.351, 11.294], [-7.715, -12.184, 11.301], [-3.793, -12.194, 11.286], [-5.745, -8.1, 11.295], [-5.741, -2.715, 11.291], [-1.918, -8.127, 11.304], [-1.912, -2.707, 11.301], [-5.748, -13.526, 11.298], [-9.581, -13.56, 11.281], [-5.742, -6.699, 13.213], [-5.739, -1.312, 13.443], [-1.91, -6.77, 13.261], [-1.9, -1.314, 13.221], [-5.755, -12.127, 13.197], [-9.615, -12.224, 13.448], [-5.728, -9.453, 13.285], [-5.731, -4.046, 13.293], [-9.598, -9.586, 13.236], [-1.916, -4.113, 13.182], [-5.736, -14.9, 13.196], [-9.579, -14.943, 13.257], [-7.652, -10.809, 13.089], [-7.667, -5.41, 13.071], [-3.873, -10.821, 13.077], [-3.821, -5.411, 13.063], [-7.63, -16.217, 13.076], [-3.857, -16.226, 13.085], [-9.972, -10.137, 15.781], [-7.78, -6.885, 15.844], [-12.06, -18.263, 15.767], [-9.638, -15.056, 15.741], [-7.261, -11.77, 15.893], [-5.132, -8.609, 15.639], [-14.181, -21.527, 15.862], [-9.313, -20.0, 15.683], [-6.904, -16.66, 15.905], [-12.364, -13.415, 15.709], [-9.769, -12.599, 15.513], [-7.556, -9.324, 15.943], [-11.756, -20.683, 15.986], [-9.446, -17.54, 15.584], [-7.187, -14.218, 15.836], [-4.788, -10.991, 15.983], [-10.327, -7.719, 15.727], [-9.036, -22.429, 15.857], [-6.891, -19.107, 15.766], [-12.107, -15.824, 16.007], [-11.03, -11.83, 17.828], [-8.944, -8.467, 17.875], [-13.17, -19.843, 17.89], [-10.68, -16.712, 17.846], [-8.549, -13.348, 17.82], [-6.18, -10.14, 17.93], [-3.866, -6.918, 17.87], [-10.367, -21.557, 17.904], [-8.169, -18.252, 17.818], [-5.85, -14.982, 17.914], [-8.641, -10.896, 17.876], [-6.36, -7.732, 17.811], [-10.635, -19.136, 17.783], [-8.3, -15.785, 17.857], [-5.912, -12.567, 17.882], [-11.395, -9.367, 17.791], [-12.862, -22.277, 17.916], [-7.959, -20.698, 17.819], [-13.218, -17.416, 17.918], [-11.01, -14.269, 17.807], [-10.018, -10.145, 19.944], [-7.72, -6.895, 19.944], [-11.932, -18.269, 19.944], [-9.635, -15.019, 19.944], [-7.337, -11.77, 19.944], [-5.039, -8.52, 19.944], [-14.23, -21.519, 19.944], [-9.252, -19.894, 19.944], [-6.954, -16.644, 19.944], [-12.316, -13.394, 19.944], [-9.826, -12.582, 19.944], [-7.528, -9.332, 19.944], [-11.741, -20.706, 19.944], [-9.443, -17.457, 19.944], [-7.145, -14.207, 19.944], [-4.848, -10.957, 19.944], [-10.209, -7.708, 19.944], [-9.06, -22.331, 19.944], [-6.762, -19.081, 19.944], [-12.124, -15.832, 19.944], [-11.167, -11.77, 22.041], [-8.869, -8.52, 22.041], [-13.082, -19.894, 22.041], [-10.784, -16.644, 22.041], [-8.486, -13.394, 22.041], [-6.188, -10.145, 22.041], [-3.89, -6.895, 22.041], [-10.401, -21.519, 22.041], [-8.103, -18.269, 22.041], [-5.805, -15.019, 22.041], [-8.677, -10.957, 22.041], [-6.379, -7.708, 22.041], [-10.592, -19.081, 22.041], [-8.294, -15.832, 22.041], [-5.996, -12.582, 22.041], [-11.358, -9.332, 22.041], [-12.89, -22.331, 22.041], [-7.911, -20.706, 22.041], [-13.273, -17.457, 22.041], [-10.975, -14.207, 22.041]]}, "structure_relaxed_by_DFT": {"cell_angstrom": [[-7.66, 0.0, 0.0], [-3.83, -16.248, 0.0], [0.0, 0.0, 27.541]], "elements": ["F", "F", "F", "F", "F", "F", "F", "F", "F", "F", "F", "F", "Ca", "Ca", "Ca", "Ca", "Ca", "Ca", "F", "F", "F", "F", "F", "F", "F", "F", "F", "F", "F", "F", "Ca", "Ca", "Ca", "Ca", "Ca", "Ca", "F", "F", "F", "F", "F", "F", "F", "F", "F", "F", "F", "F", "Ca", "Ca", "Ca", "Ca", "Ca", "Ca", "F", "F", "F", "F", "F", "F", "F", "F", "F", "F", "F", "F", "Ca", "Ca", "Ca", "Ca", "Ca", "Ca", "F", "F", "F", "F", "F", "F", "F", "F", "F", "F", "F", "F", "Ca", "Ca", "Ca", "Ca", "Ca", "Ca", "Pd", "Pd", "Pd", "Pd", "Pd", "Pd", "Pd", "Pd", "Pd", "Pd", "Cu", "Cu", "Cu", "Cu", "Cu", "Cu", "Cu", "Cu", "Cu", "Cu", "Pd", "Pd", "Pd", "Pd", "Pd", "Pd", "Pd", "Pd", "Pd", "Pd", "Cu", "Cu", "Cu", "Cu", "Cu", "Cu", "Cu", "Cu", "Cu", "Cu", "Pd", "Pd", "Pd", "Pd", "Pd", "Pd", "Pd", "Pd", "Pd", "Pd", "Cu", "Cu", "Cu", "Cu", "Cu", "Cu", "Cu", "Cu", "Cu", "Cu", "Pd", "Pd", "Pd", "Pd", "Pd", "Pd", "Pd", "Pd", "Pd", "Pd", "Cu", "Cu", "Cu", "Cu", "Cu", "Cu", "Cu", "Cu", "Cu", "Cu"], "positions_angstrom": [[-5.745, -6.705, 5.501], [-5.745, -1.289, 5.501], [-1.915, -6.705, 5.501], [-1.915, -1.289, 5.501], [-5.745, -12.121, 5.501], [-9.575, -12.121, 5.501], [-5.745, -9.538, 5.5], [-5.745, -4.122, 5.5], [-9.575, -9.538, 5.5], [-1.915, -4.122, 5.5], [-5.745, -14.954, 5.5], [-9.575, -14.954, 5.5], [-7.66, -10.83, 5.657], [-7.66, -5.414, 5.657], [-3.83, -10.83, 5.657], [-3.83, -5.414, 5.657], [-7.66, -16.246, 5.657], [-3.83, -16.246, 5.657], [-7.66, -9.47, 7.443], [-7.66, -4.054, 7.443], [-3.83, -9.47, 7.443], [-3.83, -4.054, 7.443], [-7.66, -14.886, 7.443], [-3.83, -14.886, 7.443], [-7.66, -6.774, 7.443], [-7.66, -1.358, 7.443], [-3.83, -6.774, 7.443], [-3.83, -1.358, 7.443], [-7.66, -12.19, 7.443], [-3.83, -12.19, 7.443], [-5.745, -8.123, 7.361], [-5.745, -2.706, 7.361], [-1.915, -8.123, 7.361], [-1.915, -2.706, 7.361], [-5.745, -13.539, 7.361], [-9.574, -13.539, 7.361], [-5.745, -6.77, 9.341], [-5.745, -1.354, 9.341], [-1.915, -6.77, 9.341], [-1.915, -1.354, 9.341], [-5.745, -12.186, 9.341], [-9.574, -12.186, 9.341], [-5.745, -9.478, 9.341], [-5.745, -4.062, 9.341], [-9.574, -9.478, 9.341], [-1.915, -4.062, 9.341], [-5.745, -14.894, 9.341], [-9.574, -14.894, 9.341], [-7.66, -10.832, 9.342], [-7.66, -5.416, 9.342], [-3.83, -10.832, 9.342], [-3.83, -5.416, 9.342], [-3.83, 0.0, 9.342], [0.0, 0.0, 9.342], [-7.65, -9.468, 11.25], [-7.635, -4.049, 11.246], [-3.843, -9.47, 11.238], [-3.848, -4.046, 11.234], [-7.672, -14.878, 11.237], [-3.822, -14.883, 11.239], [-7.673, -6.772, 11.243], [-7.623, -1.351, 11.265], [-3.819, -6.776, 11.231], [-3.858, -1.35, 11.264], [-7.712, -12.182, 11.272], [-3.794, -12.19, 11.255], [-5.746, -8.107, 11.295], [-5.741, -2.705, 11.31], [-1.918, -8.131, 11.297], [-1.912, -2.71, 11.296], [-5.749, -13.532, 11.29], [-9.58, -13.549, 11.304], [-5.739, -6.684, 13.149], [-5.737, -1.306, 13.355], [-1.924, -6.77, 13.198], [-1.903, -1.307, 13.148], [-5.75, -12.113, 13.118], [-9.615, -12.215, 13.375], [-5.732, -9.468, 13.201], [-5.728, -4.061, 13.231], [-9.593, -9.59, 13.155], [-1.92, -4.129, 13.116], [-5.741, -14.914, 13.133], [-9.577, -14.952, 13.197], [-7.647, -10.812, 13.071], [-7.669, -5.415, 13.058], [-3.866, -10.823, 13.054], [-3.822, -5.418, 13.038], [-7.632, -16.227, 13.059], [-3.855, -16.231, 13.066], [-9.994, -10.132, 15.759], [-7.751, -6.878, 15.81], [-12.025, -18.255, 15.747], [-9.647, -15.047, 15.711], [-7.266, -11.765, 15.854], [-5.073, -8.589, 15.661], [-14.211, -21.523, 15.831], [-9.295, -19.984, 15.66], [-6.921, -16.658, 15.865], [-12.332, -13.406, 15.712], [-9.757, -12.584, 15.535], [-7.542, -9.32, 15.897], [-11.767, -20.683, 15.943], [-9.447, -17.522, 15.62], [-7.162, -14.214, 15.804], [-4.807, -10.986, 15.944], [-10.248, -7.704, 15.699], [-9.051, -22.411, 15.83], [-6.839, -19.1, 15.756], [-12.127, -15.822, 15.964], [-11.046, -11.841, 17.794], [-8.931, -8.485, 17.838], [-13.157, -19.855, 17.858], [-10.698, -16.714, 17.813], [-8.538, -13.368, 17.788], [-6.188, -10.142, 17.883], [-3.865, -6.935, 17.822], [-10.371, -21.555, 17.86], [-8.16, -18.271, 17.792], [-5.853, -14.99, 17.873], [-8.652, -10.917, 17.833], [-6.361, -7.731, 17.792], [-10.623, -19.138, 17.762], [-8.311, -15.806, 17.818], [-5.927, -12.571, 17.847], [-11.387, -9.382, 17.786], [-12.868, -22.294, 17.866], [-7.955, -20.715, 17.797], [-13.231, -17.427, 17.873], [-11.002, -14.277, 17.79], [-10.021, -10.156, 19.897], [-7.723, -6.906, 19.897], [-11.936, -18.28, 19.897], [-9.638, -15.03, 19.897], [-7.34, -11.78, 19.897], [-5.042, -8.531, 19.897], [-14.234, -21.53, 19.897], [-9.255, -19.905, 19.897], [-6.957, -16.655, 19.897], [-12.319, -13.405, 19.897], [-9.829, -12.593, 19.897], [-7.532, -9.343, 19.897], [-11.744, -20.717, 19.897], [-9.446, -17.467, 19.897], [-7.148, -14.218, 19.897], [-4.851, -10.968, 19.897], [-10.212, -7.718, 19.897], [-9.063, -22.342, 19.897], [-6.766, -19.092, 19.897], [-12.127, -15.842, 19.897], [-11.17, -11.78, 21.994], [-8.872, -8.531, 21.994], [-13.085, -19.905, 21.994], [-10.787, -16.655, 21.994], [-8.489, -13.405, 21.994], [-6.191, -10.156, 21.994], [-3.893, -6.906, 21.994], [-10.404, -21.53, 21.994], [-8.106, -18.28, 21.994], [-5.808, -15.03, 21.994], [-8.68, -10.968, 21.994], [-6.383, -7.718, 21.994], [-10.595, -19.092, 21.994], [-8.298, -15.842, 21.994], [-6.0, -12.593, 21.994], [-11.361, -9.343, 21.994], [-12.893, -22.342, 21.994], [-7.914, -20.717, 21.994], [-13.276, -17.467, 21.994], [-10.978, -14.218, 21.994]]}, "run_times": ["search of a film's placings with PET-MAD (170 atoms): 131 s on 16 vCPUs (AMD EPYC).", "r²SCAN+rVV10 relaxation of a slab, 5 runs (80 to 170 atoms): 66 to 813 s each on 16 vCPUs (AMD EPYC, Intel Xeon).", "r²SCAN+rVV10 levels of a slab (170 atoms): 184 s on 16 vCPUs (AMD EPYC)."]}